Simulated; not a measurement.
{"material": "amorphous SiO₂/largely crystalline HfO₂ with an oxide layer of 50% Mg and 50% Nb", "family": "dipole layers between amorphous silica and largely crystalline hafnia", "design": {"dopant": "Nb", "codopant": "Mg", "share": 50}, "added_cations_1e14_per_cm2": {"Mg": 3.63, "Nb": 3.63}, "method": "Learned potentials made this structure. NEP89 quenched the two films, and PET-MAD relaxed them, and then, with every mass set to 25 u, melted the middle of the stack at 5000 K, held it at 3200 K for 4.5 ps, cooled it to 1400 K in 9 ps and then to 100 K, and relaxed it. r²SCAN at 500 eV (PAW, Γ point, dipole correction) then relaxed it for up to 12 steps, towards 0.12 eV/Å. Atoms tagged 0 stayed where the potentials put them, and those tagged 2 moved as one body. The undoped stacks' and crystalline oxides' values were calculated beforehand in the DFT code, with the same PAW files. A threshold shift is the vacuum step of a blank, which is the same stack with a layer of HfO₂, less this stack's.", "check_against_measurements": "This method missed its check: for six elements, differences between mean shifts were 0.32 V off, where 0.25 was allowed and predicting no change gives 0.44. That supports a large change's direction, and not its size. The other quantities are unchecked. No measured shift was compared for Nb.", "limits": "There is no silicon channel, gate metal or fixed charge, and the layer was put at the interface by hand. The potentials have no explicit long-range electrostatics. PET-MAD's energies favour large dipoles more than r²SCAN's do, so it probably exaggerates differences between layers. The slab's free faces can set its gap. The melt's height is fixed by an assumed volume for each oxide, which the added thickness mostly repeats.", "note": "This is one small glass. Its step scatters from glass to glass by 0.6 to 1.2 V, depending on the layer, so only the mean of many is a prediction. A state's shares are as the DFT code divides it among the atoms, and another division would give other shares.", "zero_of_the_shifts": "The blank only adds HfO₂ to HfO₂, which should shift nothing, yet its vacuum step lies 0.26 ± 0.05 V from that of the stack with no layer, for an unknown cause. So the zero of these shifts is unsure by about that much, and those from the blank were mostly more negative than the measured ones. This layer's mean shift is negative from the blank and positive from the stack with no layer, so the calculation doesn't show which way it moves a threshold.", "threshold_shift_of_all_cells_V": {"mean": -0.062, "standard_error": 0.082, "cells": 128, "mean_from_the_stack_with_no_layer": 0.203}, "r2SCAN": {"vacuum_step_hafnia_less_silica_eV": -1.307, "slab_gap_eV": 3.477, "highest_filled_state_shares": {"O": 0.96, "Si": 0.02, "Hf": 0.01, "Mg": 0.01, "Nb": 0.0}, "lowest_empty_state_shares": {"O": 0.33, "Si": 0.0, "Hf": 0.06, "Mg": 0.0, "Nb": 0.61}, "threshold_shift_V": 0.3, "largest_force_left_eV_per_angstrom": 0.276, "dopants": {"Mg": {"effective_coordination_number": 4.67, "oxygen_bond_angstrom": 2.094, "share_of_its_oxygens_on_Si": 0.4, "share_of_its_oxygens_on_Hf": 0.55}, "Nb": {"effective_coordination_number": 4.99, "oxygen_bond_angstrom": 1.933, "share_of_its_oxygens_on_Si": 0.17, "share_of_its_oxygens_on_Hf": 0.61}}, "Si_O_Si_bridges": 43, "oxygens_on_one_Si": 10, "O_O_bonds": 0}, "structure_from_the_learned_potentials": {"cell_angstrom": [10.5, 10.5, 29.0], "elements": "O Si O Si O O O O O O Si O Si O O O O Si O Si O O O Si O O Si O O O O Si Si Si O O Si O Si O O O O O O O Si Si Si O Si O Si Si O Si O O O O Si O Si Si O O O O O O Si O O Hf O O Hf Hf Hf Hf O Hf O O Hf O Hf Hf Hf Hf O Hf O O O Hf O O Hf Hf O O O O O O O O O O O Hf Hf O O O O O Hf O Hf Hf O Hf Hf O O O Hf O O O O O O O Hf O O O O O O O Mg O Nb O O Nb O O O O Mg O Nb O O Mg Nb O O Mg O O", "tags": "0111001110100100101001000110011000001110001100011101000001111011111110112112122221121222211112211221122221221212112122212112111222211211111212111111111111111111111111", "positions_angstrom": [[3.092, 1.121, 7.825], [0.265, 8.432, 14.676], [5.531, 5.509, 9.577], [8.82, 9.52, 10.423], [2.183, 6.984, 6.033], [3.866, 6.94, 8.074], [2.405, 10.296, 9.817], [9.84, 8.432, 9.783], [1.207, 2.059, 9.874], [9.058, 6.115, 8.743], [3.42, 10.055, 11.101], [5.565, 9.463, 7.666], [1.804, 0.98, 8.79], [0.162, 6.303, 10.967], [3.583, 2.873, 6.01], [0.832, 9.074, 6.672], [9.322, 2.83, 10.85], [8.568, 6.41, 7.232], [4.6, 0.716, 11.097], [7.041, 9.083, 8.228], [3.903, 4.361, 8.308], [0.684, 7.279, 13.539], [1.005, 6.893, 8.345], [4.42, 4.039, 6.793], [9.868, 6.897, 6.343], [7.465, 4.365, 10.754], [7.33, 1.345, 14.235], [9.535, 0.22, 5.664], [8.294, 2.97, 8.293], [0.355, 1.252, 12.244], [2.016, 1.757, 14.146], [8.001, 0.454, 6.196], [0.483, 0.132, 6.398], [3.167, 1.306, 6.219], [6.786, 10.088, 5.459], [8.024, 4.979, 6.609], [4.039, 6.981, 11.8], [5.152, 3.407, 11.402], [5.714, 1.852, 11.428], [7.524, 7.674, 7.474], [7.779, 2.079, 6.018], [0.487, 0.898, 7.845], [7.332, 9.136, 9.808], [10.174, 4.855, 13.17], [7.997, 10.326, 7.726], [5.934, 3.531, 7.0], [3.774, 6.914, 6.43], [7.967, 3.02, 9.915], [10.412, 1.598, 10.75], [6.904, 4.138, 13.622], [7.532, 3.424, 6.942], [5.451, 6.074, 11.973], [3.947, 5.738, 9.181], [5.308, 9.598, 6.069], [4.627, 8.132, 5.718], [0.841, 7.464, 6.821], [4.285, 0.281, 5.652], [6.866, 1.863, 10.244], [9.55, 0.429, 10.052], [1.196, 8.06, 15.93], [1.385, 0.544, 13.275], [4.343, 5.45, 5.965], [10.296, 6.9, 9.508], [5.896, 4.84, 11.004], [8.589, 9.608, 11.995], [1.733, 4.544, 15.998], [3.76, 8.087, 15.688], [3.236, 6.126, 10.585], [6.466, 1.534, 12.843], [1.712, 0.873, 5.587], [10.153, 6.316, 12.559], [8.688, 6.989, 12.676], [3.63, 3.04, 21.535], [6.445, 8.387, 18.121], [5.016, 8.352, 19.628], [8.831, 8.286, 23.489], [3.857, 6.598, 19.417], [10.128, 3.035, 23.118], [2.216, 8.287, 22.017], [4.88, 3.035, 23.119], [6.351, 10.035, 21.727], [6.586, 1.281, 18.102], [7.727, 8.354, 19.876], [8.88, 6.534, 21.532], [9.1, 10.005, 19.408], [8.83, 1.288, 23.489], [10.127, 6.534, 23.117], [10.129, 10.034, 23.118], [7.465, 1.285, 22.014], [7.841, 8.641, 13.519], [2.488, 8.304, 19.831], [3.98, 3.024, 19.377], [5.603, 3.151, 17.877], [8.88, 10.034, 21.532], [3.582, 8.288, 23.493], [6.458, 4.974, 18.284], [7.804, 10.024, 17.878], [3.581, 4.792, 23.493], [2.215, 4.788, 22.018], [9.187, 6.598, 19.459], [6.538, 1.995, 15.542], [0.772, 4.786, 23.54], [3.581, 1.288, 23.492], [8.831, 4.787, 23.49], [1.102, 6.537, 21.728], [0.47, 3.053, 18.266], [8.881, 3.036, 21.531], [6.024, 8.284, 23.537], [4.153, 3.1, 15.179], [6.353, 3.035, 21.729], [10.328, 1.197, 19.7], [4.879, 10.034, 23.118], [1.179, 4.969, 18.135], [2.484, 10.082, 17.953], [6.023, 1.285, 23.54], [0.035, 10.087, 17.857], [1.102, 3.036, 21.73], [1.102, 10.037, 21.729], [7.466, 4.785, 22.014], [8.383, 2.436, 17.679], [2.214, 1.287, 22.018], [1.258, 8.316, 18.035], [2.495, 1.344, 19.847], [7.465, 8.286, 22.014], [3.93, 10.078, 19.39], [2.474, 4.703, 19.727], [10.387, 6.502, 17.679], [3.63, 10.037, 21.534], [4.878, 6.535, 23.118], [6.351, 6.535, 21.727], [3.631, 6.538, 21.533], [7.758, 4.662, 19.796], [6.676, 7.796, 15.973], [0.773, 8.286, 23.541], [10.31, 8.279, 19.547], [5.076, 1.331, 19.607], [9.267, 2.993, 19.438], [4.965, 4.806, 19.711], [2.474, 6.595, 17.929], [0.773, 1.285, 23.541], [5.911, 8.308, 13.388], [6.023, 4.784, 23.54], [7.804, 6.67, 18.036], [5.323, 10.118, 17.811], [9.437, 1.981, 16.049], [9.22, 8.121, 15.063], [2.44, 2.815, 15.722], [5.28, 6.574, 17.936], [8.746, 2.184, 14.215], [1.206, 1.136, 18.243], [4.916, 5.519, 15.143], [7.282, 4.819, 16.314], [0.859, 1.583, 16.365], [7.735, 1.292, 19.858], [8.767, 3.644, 12.862], [2.906, 2.495, 17.613], [6.037, 3.944, 15.157], [10.248, 4.887, 19.652], [2.545, 10.275, 12.457], [2.324, 6.681, 14.89], [5.151, 7.394, 14.872], [3.468, 6.934, 13.296], [0.535, 9.94, 14.135], [8.41, 6.673, 16.192], [7.658, 10.337, 14.58], [4.026, 8.53, 11.175]]}, "structure_after_r2SCAN": {"cell_angstrom": [10.5, 10.5, 29.0], "elements": "O Si O Si O O O O O O Si O Si O O O O Si O Si O O O Si O O Si O O O O Si Si Si O O Si O Si O O O O O O O Si Si Si O Si O Si Si O Si O O O O Si O Si Si O O O O O O Si O O Hf O O Hf Hf Hf Hf O Hf O O Hf O Hf Hf Hf Hf O Hf O O O Hf O O Hf Hf O O O O O O O O O O O Hf Hf O O O O O Hf O Hf Hf O Hf Hf O O O Hf O O O O O O O Hf O O O O O O O Mg O Nb O O Nb O O O O Mg O Nb O O Mg Nb O O Mg O O", "tags": "0111001110100100101001000110011000001110001100011101000001111011111110112112122221121222211112211221122221221212112122212112111222211211111212111111111111111111111111", "positions_angstrom": [[3.092, 1.121, 7.825], [0.489, 8.534, 14.341], [5.507, 5.548, 9.621], [8.85, 9.534, 10.376], [2.183, 6.984, 6.033], [3.866, 6.94, 8.074], [2.373, 10.285, 9.797], [9.885, 8.453, 9.747], [1.201, 2.098, 9.818], [9.058, 6.115, 8.743], [3.437, 10.022, 11.028], [5.565, 9.463, 7.666], [1.804, 0.98, 8.79], [0.09, 6.206, 10.884], [3.583, 2.873, 6.01], [0.832, 9.074, 6.672], [9.329, 2.881, 10.812], [8.568, 6.41, 7.232], [4.594, 0.695, 11.002], [7.041, 9.083, 8.228], [3.903, 4.361, 8.308], [0.693, 7.63, 13.002], [1.005, 6.893, 8.345], [4.42, 4.039, 6.793], [9.868, 6.897, 6.343], [7.445, 4.403, 10.664], [7.486, 1.369, 14.026], [9.535, 0.22, 5.664], [8.294, 2.97, 8.293], [0.321, 1.138, 12.054], [2.09, 1.983, 13.63], [8.001, 0.454, 6.196], [0.483, 0.132, 6.398], [3.167, 1.306, 6.219], [6.786, 10.088, 5.459], [8.024, 4.979, 6.609], [3.999, 6.975, 11.738], [5.149, 3.373, 11.365], [5.718, 1.816, 11.353], [7.524, 7.674, 7.474], [7.779, 2.079, 6.018], [0.487, 0.898, 7.845], [7.351, 9.124, 9.806], [10.27, 5.066, 13.285], [7.997, 10.326, 7.726], [5.934, 3.531, 7.0], [3.774, 6.914, 6.43], [7.953, 3.047, 9.896], [10.363, 1.617, 10.619], [6.982, 4.068, 13.345], [7.532, 3.424, 6.942], [5.406, 6.059, 12.004], [3.947, 5.738, 9.181], [5.308, 9.598, 6.069], [4.627, 8.132, 5.718], [0.841, 7.464, 6.821], [4.285, 0.281, 5.652], [6.87, 1.873, 10.187], [9.46, 0.479, 9.931], [1.561, 8.13, 15.461], [1.444, 0.623, 13.061], [4.343, 5.45, 5.965], [10.287, 6.906, 9.473], [5.895, 4.823, 11.025], [8.732, 9.599, 11.957], [1.942, 4.663, 15.578], [4.21, 8.266, 15.56], [3.189, 6.088, 10.577], [6.493, 1.383, 12.722], [1.712, 0.873, 5.587], [10.161, 6.432, 12.466], [8.626, 6.954, 12.667], [3.839, 3.111, 20.98], [6.653, 8.458, 17.569], [5.22, 8.445, 19.085], [9.04, 8.358, 22.935], [4.06, 6.683, 18.866], [10.336, 3.107, 22.563], [2.425, 8.359, 21.462], [5.088, 3.107, 22.564], [6.56, 10.107, 21.172], [6.8, 1.364, 17.461], [7.923, 8.442, 19.32], [9.089, 6.606, 20.977], [9.27, 10.114, 18.851], [9.039, 1.36, 22.934], [10.336, 6.606, 22.562], [10.338, 10.106, 22.564], [7.674, 1.357, 21.459], [7.936, 8.669, 13.493], [2.683, 8.324, 19.275], [4.211, 3.116, 18.852], [5.793, 3.29, 17.321], [9.088, 10.106, 20.977], [3.791, 8.36, 22.938], [6.668, 5.088, 17.801], [8.004, 10.064, 17.302], [3.79, 4.864, 22.939], [2.424, 4.86, 21.463], [9.407, 6.698, 18.919], [6.63, 1.975, 15.304], [0.981, 4.857, 22.985], [3.79, 1.36, 22.937], [9.04, 4.859, 22.935], [1.311, 6.609, 21.174], [0.667, 3.124, 17.76], [9.09, 3.107, 20.976], [6.233, 8.356, 22.983], [4.297, 3.053, 14.693], [6.562, 3.107, 21.174], [10.565, 1.247, 19.198], [5.088, 10.106, 22.564], [1.358, 5.02, 17.678], [2.659, 10.158, 17.477], [6.232, 1.357, 22.985], [0.167, 10.222, 17.209], [1.311, 3.107, 21.175], [1.311, 10.109, 21.175], [7.675, 4.857, 21.459], [8.701, 2.23, 17.126], [2.423, 1.358, 21.463], [1.464, 8.42, 17.539], [2.736, 1.431, 19.32], [7.674, 8.358, 21.46], [4.177, 10.185, 18.836], [2.682, 4.822, 19.211], [10.616, 6.588, 17.171], [3.839, 10.108, 20.979], [5.087, 6.606, 22.563], [6.56, 6.607, 21.172], [3.84, 6.61, 20.979], [7.968, 4.693, 19.256], [7.004, 7.736, 15.381], [0.982, 8.358, 22.987], [10.507, 8.411, 19.003], [5.301, 1.429, 19.021], [9.431, 3.009, 18.857], [5.169, 4.906, 19.211], [2.708, 6.647, 17.302], [0.982, 1.356, 22.987], [6.003, 8.522, 13.101], [6.232, 4.856, 22.985], [8.018, 6.739, 17.516], [5.539, 10.193, 17.257], [9.709, 0.872, 15.545], [9.51, 8.211, 14.91], [2.568, 2.914, 15.241], [5.502, 6.669, 17.429], [8.903, 2.143, 13.955], [1.429, 1.261, 17.764], [4.995, 5.533, 14.981], [7.511, 4.807, 15.901], [1.166, 1.605, 15.885], [7.94, 1.356, 19.318], [8.976, 3.731, 12.856], [3.093, 2.629, 17.144], [6.111, 3.95, 14.895], [10.426, 4.968, 19.132], [2.582, 10.2, 12.401], [2.725, 6.55, 15.133], [5.294, 7.436, 14.48], [3.493, 7.019, 13.269], [0.592, 10.18, 14.121], [8.738, 6.538, 15.691], [7.999, 10.426, 14.547], [4.018, 8.491, 11.068]]}, "run_times": ["melt and quench of 2 cells with the learned potential PET-MAD, 64 runs (166 atoms): 3,460 to 5,289 s each on 4 vCPUs (AMD EPYC).", "r²SCAN relaxation, 128 runs (166 atoms): 103 to 1,461 s each on 16 vCPUs (AMD EPYC, Intel Xeon).", "HSE06 single point, 4 runs (166 atoms): 423 to 511 s each on 16 vCPUs (AMD EPYC)."]}